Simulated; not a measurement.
{"formula": "Sr(XeF2)3(PF6)2", "space_group": "C2/m", "property": "surface energy and band edges", "of": {"face": "(1 0 0)", "terminations": ["2 F (out of 3 F), with 2 Xe at 1.62 Å and F at 2.10 Å beneath it as cut", "3 F, with F at 0.54 Å, 2 Xe at 0.97 Å, F at 1.40 Å, 2 Xe at 1.63 Å, F (out of 3 F) at 1.95 Å and F at 2.11 Å beneath it as cut"]}, "method": {"name": "r²SCAN+rVV10 on a slab, with HSE06 for the band edges that are marked so", "program": "dft", "known_error": "In our tests on ten faces, ionisation energies were on average 0.4 eV off in HSE06 and 0.8 in r²SCAN, and up to 1.1 and 1.7 too low (MgO), and seven faces' affinities 0.3 and 0.4 eV off on average, and up to 0.9 and 1.2; the surface energy is untested."}, "notes": ["The band edges are the crystal's own, and leave out the face's states in the gap, which either side may hold.", "Layers, chains or molecules can stay where the learned potential left them, with forces under the limit, so the outer atoms' moves are unsure.", "The cut isn't flat, but goes round some atoms.", "The cut breaks 4.8 Sr–F (2.51 to 2.56 Å) bonds per nm², for the two new faces together.", "The slab's two sides differ, so its energy and stress are their means, and any pair of numbers is in the order of the terminations.", "The slab is bare and stoichiometric. A learned potential (PET-OMat) chose its cut and starting positions, from which r²SCAN+rVV10 relaxed it, with its middle held. A reconstruction may have been missed.", "The remaining notes are on the crystal's structure and ground state.", "The gap of a halide in r²SCAN+rVV10 is typically 25 to 35% too narrow, by our tests.", "With spin–orbit coupling a gap in r²SCAN+rVV10 is usually too narrow, so it needn't be nearer the real one than the gap without."], "caution": "The crystal's structure or ground state is in some doubt; see the notes after the results.", "values": {"mean_surface_energy_J_per_m2": 0.29, "ionisation_energy_eV": [9.08, 8.89], "electron_affinity_eV": [5.33, 5.14], "ionisation_energy_hse06_eV": [9.91, 9.72], "electron_affinity_hse06_eV": [4.89, 4.7], "filled_surface_states_above_valence_top_eV": 0.3, "mean_tensile_surface_stress_averaged_over_directions_N_per_m": 0.1, "outer_atoms_move_out_from_slab_middle_A": [{"F": -0.38}, {"F": 0.1}]}, "structure": {"cell": {"a": 12.171, "b": 11.883, "c": 10.512, "beta": 99.41}, "sites": [["Sr", "4i", 0.2153, 0, 0.7217], ["P", "4e", 0.25, 0.25, 0], ["P", "4i", 0.2958, 0, 0.4048], ["Xe", "2a", 0, 0, 0], ["Xe", "2b", 0, 0.5, 0], ["Xe", "8j", 0.0551, 0.2381, 0.3324], ["F", "4i", 0.0357, 0, 0.8192], ["F", "4i", 0.1826, 0, 0.4769], ["F", "4i", 0.2147, 0, 0.2686], ["F", "4i", 0.3694, 0, 0.55], ["F", "4i", 0.4047, 0, 0.3396], ["F", "4i", 0.4183, 0, 0.8182], ["F", "8j", 0.08, 0.1508, 0.6335], ["F", "8j", 0.132, 0.2389, 0.0496], ["F", "8j", 0.1888, 0.3088, 0.8713], ["F", "8j", 0.1917, 0.32, 0.304], ["F", "8j", 0.2049, 0.3648, 0.5908], ["F", "8j", 0.2304, 0.1252, 0.9301]], "relaxed_in": "r²SCAN+rVV10", "starting_structure": "a measured one from the Crystallography Open Database", "slab": {"atoms": 144, "thickness_A": 18.0, "surface_cell": {"a": 10.51, "b": 11.88, "gamma": 90.0}}}, "ground_state": {"method": "r²SCAN+rVV10", "program": "dft", "energy_above_hull_meV_per_atom": 0, "magnetic_order": "none"}, "notes_on_the_results": {"notes": ["The values leave out spin–orbit coupling, which takes the crystal's gap from 3.75 to 3.57 eV, and can move both band edges.", "The remaining notes are on the crystal's structure and ground state.", "The ground state's band edges weren't searched for again with spin–orbit coupling, so its gap with that may be too wide."]}, "run_times": {"this_property": ["The learned potential PET-OMat, first guess at the structure, which DFT may not use (48 atoms): 25 s on 4 vCPUs (Intel Xeon).", "The learned potential PET-OMat, screening and relaxations of candidate slabs, 6 runs: from 10 s (at most 128 atoms) to 16 min (at most 128 atoms, 7 faces) on 16 vCPUs (AMD EPYC), summing to 46 min.", "r²SCAN+rVV10 relaxation in a fixed cell, 6 runs (4 k-points, cell with vacuum): from 51 s (96 atoms, 9 steps) to 12 min (240 atoms, 10 steps) on 16 vCPUs, summing to 27 min.", "r²SCAN+rVV10 single point, 17 runs: from 8 s (48 atoms, 18 k-points) to 21 min (144 atoms, 42 k-points, cell with vacuum) on 16 vCPUs, summing to 39 min.", "r²SCAN+rVV10 single point with band energies, 5 runs: from 8 s (48 atoms, 12 k-points, bands at 1 k-point) to 5.0 min (240 atoms, 4 k-points, bands at 10 k-points, cell with vacuum) on 16 vCPUs, summing to 8.5 min.", "HSE06 single point with band energies (48 atoms, 8 k-points, bands at 3 k-points): 50 s on 32 vCPUs (Intel Xeon).", "HSE06 single point, 2 runs (4 k-points, cell with vacuum): 65 s (48 atoms) and 3.2 min (96 atoms) on 16 vCPUs.", "Together these used 34 vCPU-hours.", "These runs were for 4 cuts of its faces together."]}}